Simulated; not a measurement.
{"material": "amorphous SiO₂/largely crystalline HfO₂ with an oxide layer of 50% Ba and 50% Tl", "family": "dipole layers between amorphous silica and largely crystalline hafnia", "design": {"dopant": "Tl", "codopant": "Ba", "share": 50}, "added_cations_1e14_per_cm2": {"Ba": 3.63, "Tl": 3.63}, "method": "Learned potentials made this structure. NEP89 quenched the two films, and PET-MAD relaxed them, and then, with every mass set to 25 u, melted the middle of the stack at 5000 K, held it at 3200 K for 4.5 ps, cooled it to 1400 K in 9 ps and then to 100 K, and relaxed it. r²SCAN at 500 eV (PAW, Γ point, dipole correction) then relaxed it for up to 12 steps, towards 0.12 eV/Å. Atoms tagged 0 stayed where the potentials put them, and those tagged 2 moved as one body. The undoped stacks' and crystalline oxides' values were calculated beforehand in the DFT code, with the same PAW files. A threshold shift is the vacuum step of a blank, which is the same stack with a layer of HfO₂, less this stack's.", "check_against_measurements": "This method missed its check: for six elements, differences between mean shifts were 0.32 V off, where 0.25 was allowed and predicting no change gives 0.44. That supports a large change's direction, and not its size. The other quantities are unchecked. No measured shift was compared for Ba. No measured shift was compared for Tl.", "limits": "There is no silicon channel, gate metal or fixed charge, and the layer was put at the interface by hand. The potentials have no explicit long-range electrostatics. PET-MAD's energies favour large dipoles more than r²SCAN's do, so it probably exaggerates differences between layers. The slab's free faces can set its gap. The melt's height is fixed by an assumed volume for each oxide, which the added thickness mostly repeats.", "note": "This is one small glass. Its step scatters from glass to glass by 0.6 to 1.2 V, depending on the layer, so only the mean of many is a prediction. A state's shares are as the DFT code divides it among the atoms, and another division would give other shares.", "zero_of_the_shifts": "The blank only adds HfO₂ to HfO₂, which should shift nothing, yet its vacuum step lies 0.26 ± 0.05 V from that of the stack with no layer, for an unknown cause. So the zero of these shifts is unsure by about that much, and those from the blank were mostly more negative than the measured ones.", "threshold_shift_of_all_cells_V": {"mean": -1.198, "standard_error": 0.087, "cells": 123, "mean_from_the_stack_with_no_layer": -0.944}, "r2SCAN": {"vacuum_step_hafnia_less_silica_eV": -1.661, "slab_gap_eV": 3.105, "highest_filled_state_shares": {"O": 0.61, "Si": 0.03, "Hf": 0.0, "Tl": 0.35, "Ba": 0.01}, "lowest_empty_state_shares": {"O": 0.39, "Si": 0.0, "Hf": 0.6, "Tl": 0.0, "Ba": 0.0}, "threshold_shift_V": -0.116, "largest_force_left_eV_per_angstrom": 0.063, "dopants": {"Ba": {"effective_coordination_number": 5.86, "oxygen_bond_angstrom": 2.726, "share_of_its_oxygens_on_Si": 0.48, "share_of_its_oxygens_on_Hf": 0.7}, "Tl": {"effective_coordination_number": 4.05, "oxygen_bond_angstrom": 2.677, "share_of_its_oxygens_on_Si": 0.88, "share_of_its_oxygens_on_Hf": 0.19}}, "Si_O_Si_bridges": 40, "oxygens_on_one_Si": 16, "O_O_bonds": 0}, "structure_from_the_learned_potentials": {"cell_angstrom": [10.5, 10.5, 30.0], "elements": "O O Si O Si Si Si O O O O Si O O O O O O O Si O Si O Si O Si Si O O Si O Si O O O O O Si O O Si O Si Si O O Si O O O O Si Si O O O Si O Si O O O O O O O O Si O Si Si O O O O O Hf O O Hf Hf Hf O O Hf O O O O O Hf O O Hf Hf Hf Hf O O O O O Hf O Hf O O O Hf O O O O O O O Hf Hf Hf Hf Hf O Hf Hf O O O O O O Hf O O Hf O O O Hf O O Hf O O O Tl Ba Tl O Ba O Tl O Tl Ba O Ba O O", "tags": "10101110010010010110101010010010010000111011101000000100111001110110001011212111111121122221121212111121122121122222111111212111111121111221111111111111111111", "positions_angstrom": [[3.543, 1.25, 10.106], [4.858, 1.587, 7.772], [5.034, 6.95, 9.634], [4.294, 5.002, 6.851], [8.863, 7.076, 14.229], [10.358, 1.316, 13.491], [4.311, 8.304, 13.821], [9.667, 4.363, 6.255], [8.791, 8.791, 8.398], [9.041, 1.213, 12.492], [9.619, 6.216, 7.918], [8.195, 3.984, 6.876], [2.931, 2.344, 15.292], [8.882, 0.385, 5.304], [7.023, 5.058, 6.52], [7.646, 2.414, 10.651], [2.601, 3.229, 6.039], [5.373, 8.98, 12.758], [7.548, 5.063, 10.724], [2.325, 1.642, 6.14], [7.829, 8.306, 14.372], [7.65, 1.052, 6.15], [3.805, 6.862, 13.215], [9.894, 7.629, 8.655], [6.02, 5.546, 12.776], [5.708, 5.776, 7.108], [1.197, 8.036, 6.379], [3.038, 9.288, 13.793], [0.794, 8.129, 7.976], [0.125, 5.529, 6.825], [5.589, 8.384, 10.173], [8.999, 10.402, 8.404], [2.305, 1.253, 7.743], [0.928, 2.4, 12.948], [0.942, 1.291, 5.397], [7.701, 0.554, 7.702], [5.988, 5.991, 8.695], [3.509, 1.893, 8.65], [7.07, 10.315, 11.332], [7.393, 7.586, 11.656], [4.416, 5.587, 12.392], [0.524, 9.231, 5.526], [6.399, 8.848, 11.518], [6.287, 0.795, 16.443], [9.202, 3.597, 16.834], [8.339, 3.732, 8.473], [9.035, 2.085, 16.354], [3.242, 3.494, 8.659], [4.696, 9.592, 7.216], [5.389, 7.23, 6.446], [7.774, 2.646, 6.097], [4.857, 0.524, 6.514], [4.173, 8.086, 7.123], [9.89, 3.976, 10.61], [3.883, 7.493, 8.617], [3.593, 0.827, 5.531], [8.392, 3.801, 10.107], [3.576, 4.277, 12.645], [7.383, 6.002, 12.013], [1.544, 5.079, 7.485], [6.196, 0.616, 5.616], [10.456, 7.374, 14.038], [0.506, 10.349, 13.488], [10.224, 7.429, 10.192], [0.556, 6.672, 5.758], [9.182, 0.428, 9.925], [4.364, 6.075, 10.803], [10.387, 0.167, 5.884], [2.803, 8.039, 6.263], [2.924, 4.26, 7.254], [8.205, 0.97, 11.143], [10.269, 0.291, 7.494], [7.246, 2.335, 20.091], [8.579, 0.994, 21.89], [6.164, 4.48, 22.872], [5.138, 2.74, 21.45], [1.889, 6.226, 23.849], [5.094, 6.226, 21.47], [10.282, 8.844, 16.245], [1.918, 6.409, 19.822], [5.242, 6.043, 19.235], [1.19, 8.979, 14.759], [4.987, 8.07, 15.305], [8.547, 7.934, 21.902], [9.574, 0.977, 23.627], [5.61, 7.141, 17.57], [10.415, 2.153, 19.992], [6.162, 0.979, 22.88], [8.36, 2.727, 23.974], [3.218, 7.978, 23.811], [7.052, 6.232, 22.254], [5.003, 0.731, 15.468], [3.658, 7.847, 20.109], [1.889, 9.723, 23.853], [4.209, 8.015, 22.067], [7.052, 2.728, 22.255], [1.894, 2.613, 19.773], [8.358, 6.222, 23.97], [1.73, 8.506, 18.524], [6.967, 9.888, 16.778], [3.238, 6.264, 18.215], [4.024, 9.728, 17.86], [9.576, 4.478, 23.614], [3.737, 1.174, 20.119], [7.116, 7.992, 16.32], [3.214, 0.976, 23.8], [0.137, 2.72, 22.911], [7.176, 6.516, 20.168], [7.052, 9.73, 22.258], [8.46, 4.451, 21.894], [2.578, 6.2, 21.882], [8.358, 9.724, 23.98], [0.136, 6.225, 22.914], [0.136, 9.723, 22.922], [6.162, 7.979, 22.881], [0.849, 4.473, 24.687], [4.181, 4.474, 22.046], [4.218, 0.952, 22.076], [3.015, 9.775, 19.563], [5.135, 2.782, 19.235], [3.39, 1.202, 16.742], [7.456, 1.817, 15.92], [9.574, 7.978, 23.623], [8.745, 8.048, 19.775], [3.216, 4.479, 23.799], [2.255, 7.503, 15.768], [7.552, 9.751, 20.283], [2.695, 9.746, 21.908], [8.32, 7.66, 17.911], [3.296, 2.734, 18.173], [3.68, 7.884, 17.036], [5.112, 9.732, 21.437], [0.849, 0.978, 24.696], [8.824, 0.932, 19.824], [10.446, 6.857, 19.744], [8.432, 6.325, 15.632], [3.976, 4.472, 20.021], [1.888, 2.725, 23.847], [0.848, 7.972, 24.694], [9.93, 9.721, 19.462], [0.405, 10.011, 17.67], [1.301, 4.524, 19.483], [9.38, 1.037, 17.609], [2.6, 2.774, 21.88], [2.271, 9.502, 10.153], [8.959, 4.443, 19.329], [1.637, 4.036, 14.669], [9.897, 1.715, 15.021], [3.72, 1.545, 12.972], [8.632, 5.911, 13.045], [0.838, 2.119, 10.388], [1.862, 10.393, 16.214], [6.665, 4.382, 15.746], [0.687, 5.846, 11.747], [5.593, 1.518, 17.752], [0.163, 6.299, 16.833], [1.765, 0.725, 18.713], [6.093, 4.41, 18.524]]}, "structure_after_r2SCAN": {"cell_angstrom": [10.5, 10.5, 30.0], "elements": "O O Si O Si Si Si O O O O Si O O O O O O O Si O Si O Si O Si Si O O Si O Si O O O O O Si O O Si O Si Si O O Si O O O O Si Si O O O Si O Si O O O O O O O O Si O Si Si O O O O O Hf O O Hf Hf Hf O O Hf O O O O O Hf O O Hf Hf Hf Hf O O O O O Hf O Hf O O O Hf O O O O O O O Hf Hf Hf Hf Hf O Hf Hf O O O O O O Hf O O Hf O O O Hf O O Hf O O O Tl Ba Tl O Ba O Tl O Tl Ba O Ba O O", "tags": "10101110010010010110101010010010010000111011101000000100111001110110001011212111111121122221121212111121122121122222111111212111111121111221111111111111111111", "positions_angstrom": [[3.548, 1.258, 10.108], [4.858, 1.587, 7.772], [5.056, 6.967, 9.62], [4.294, 5.002, 6.851], [9.032, 7.039, 14.135], [10.52, 1.248, 13.408], [4.449, 8.284, 13.772], [9.667, 4.363, 6.255], [8.791, 8.791, 8.398], [9.154, 1.206, 12.471], [9.619, 6.216, 7.918], [8.195, 3.984, 6.876], [3.092, 2.317, 15.22], [8.882, 0.385, 5.304], [7.023, 5.058, 6.52], [7.71, 2.4, 10.662], [2.601, 3.229, 6.039], [5.506, 8.944, 12.715], [7.583, 5.042, 10.684], [2.325, 1.642, 6.14], [8.001, 8.268, 14.28], [7.65, 1.052, 6.15], [3.91, 6.841, 13.213], [9.894, 7.629, 8.655], [6.124, 5.565, 12.748], [5.708, 5.776, 7.108], [1.197, 8.036, 6.379], [3.19, 9.285, 13.709], [0.794, 8.129, 7.976], [0.125, 5.529, 6.825], [5.642, 8.4, 10.13], [8.999, 10.402, 8.404], [2.305, 1.253, 7.743], [1.106, 2.303, 12.846], [0.942, 1.291, 5.397], [7.701, 0.554, 7.702], [5.988, 5.991, 8.695], [3.509, 1.893, 8.65], [7.15, 10.312, 11.311], [7.489, 7.57, 11.558], [4.519, 5.582, 12.376], [0.524, 9.231, 5.526], [6.497, 8.834, 11.456], [6.5, 0.743, 16.328], [9.371, 3.547, 16.728], [8.339, 3.732, 8.473], [9.238, 2.029, 16.253], [3.242, 3.494, 8.659], [4.696, 9.592, 7.216], [5.389, 7.23, 6.446], [7.774, 2.646, 6.097], [4.857, 0.524, 6.514], [4.173, 8.086, 7.123], [9.936, 3.969, 10.58], [3.883, 7.493, 8.617], [3.593, 0.827, 5.531], [8.433, 3.786, 10.095], [3.706, 4.25, 12.626], [7.478, 6.002, 11.957], [1.544, 5.079, 7.485], [6.196, 0.616, 5.616], [10.625, 7.328, 13.935], [0.618, 10.259, 13.363], [10.242, 7.439, 10.189], [0.556, 6.672, 5.758], [9.243, 0.424, 9.913], [4.408, 6.097, 10.803], [10.387, 0.167, 5.884], [2.803, 8.039, 6.263], [2.924, 4.26, 7.254], [8.29, 0.962, 11.14], [10.269, 0.291, 7.494], [7.537, 2.298, 19.994], [8.867, 0.94, 21.777], [6.447, 4.432, 22.758], [5.418, 2.691, 21.348], [2.172, 6.178, 23.734], [5.371, 6.182, 21.372], [10.486, 8.8, 16.171], [2.173, 6.354, 19.719], [5.508, 5.995, 19.122], [1.36, 8.933, 14.655], [5.156, 8.068, 15.238], [8.837, 7.88, 21.784], [9.857, 0.93, 23.512], [5.821, 7.095, 17.467], [10.694, 2.086, 19.885], [6.445, 0.932, 22.765], [8.643, 2.68, 23.859], [3.502, 7.93, 23.696], [7.335, 6.184, 22.139], [5.201, 0.693, 15.372], [3.929, 7.803, 19.991], [2.172, 9.676, 23.738], [4.487, 7.97, 21.953], [7.336, 2.681, 22.14], [2.167, 2.563, 19.678], [8.641, 6.174, 23.855], [2.003, 8.473, 18.401], [7.176, 9.841, 16.682], [3.468, 6.198, 18.116], [4.286, 9.686, 17.754], [9.859, 4.43, 23.499], [4.012, 1.128, 20.014], [7.316, 7.952, 16.233], [3.498, 0.928, 23.685], [0.421, 2.672, 22.796], [7.45, 6.458, 20.062], [7.336, 9.682, 22.143], [8.748, 4.404, 21.782], [2.85, 6.157, 21.769], [8.641, 9.676, 23.865], [0.42, 6.178, 22.799], [0.419, 9.676, 22.808], [6.445, 7.932, 22.766], [1.132, 4.425, 24.572], [4.464, 4.427, 21.938], [4.502, 0.903, 21.967], [3.289, 9.739, 19.442], [5.399, 2.739, 19.119], [3.595, 1.174, 16.641], [7.679, 1.741, 15.785], [9.858, 7.93, 23.508], [9.013, 7.999, 19.656], [3.5, 4.432, 23.684], [2.443, 7.465, 15.674], [7.819, 9.7, 20.176], [2.976, 9.698, 21.8], [8.537, 7.627, 17.812], [3.562, 2.707, 18.08], [3.866, 7.837, 16.952], [5.393, 9.685, 21.323], [1.132, 0.93, 24.581], [9.094, 0.878, 19.71], [10.702, 6.803, 19.601], [8.634, 6.284, 15.542], [4.26, 4.428, 19.917], [2.171, 2.677, 23.732], [1.131, 7.924, 24.58], [10.2, 9.668, 19.354], [0.656, 9.979, 17.559], [1.566, 4.469, 19.406], [9.606, 0.999, 17.515], [2.875, 2.725, 21.769], [2.242, 9.451, 10.216], [9.242, 4.383, 19.231], [1.838, 4.003, 14.497], [10.134, 1.649, 14.952], [3.867, 1.494, 12.862], [8.753, 5.89, 12.954], [0.872, 2.106, 10.317], [2.076, 10.346, 16.087], [6.895, 4.329, 15.669], [0.789, 5.82, 11.646], [5.857, 1.483, 17.649], [0.389, 6.233, 16.709], [2.051, 0.694, 18.572], [6.362, 4.367, 18.411]]}, "run_times": ["melt and quench of 2 cells with the learned potential PET-MAD, 64 runs (158 atoms): 1,939 to 5,186 s each on 4 vCPUs (AMD EPYC, Intel Xeon).", "r²SCAN relaxation, 123 runs (158 atoms): 122 to 1,612 s each on 16 vCPUs (AMD EPYC, Intel Xeon).", "HSE06 single point, 4 runs (158 atoms): 371 to 1,193 s each on 16 vCPUs (AMD EPYC, Intel Xeon)."]}